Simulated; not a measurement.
{"formula": "V3Si2", "space_group": "P4/mbm", "property": "magnetic moments under pressure", "method": {"name": "r²SCAN, from cells of slightly less and more volume with the shape and atoms relaxed, at 0 K", "program": "dft", "known_error": "In our tests of r²SCAN on three strongly magnetic metals, the net moment's fall with pressure was within 12% of the measured one in two of them, but three times too small in YFe₂, and in 29 crystals whose d ln m/d ln V was 1 or more, another meta-GGA found no magnetic order in half, and typically differed by a factor of two in the rest."}, "notes": ["The remaining notes are on the crystal's structure and ground state.", "r²SCAN can give a metal moments that are too large, or that the real one lacks, and can choose the wrong order."], "values": {"log_moment_slope_with_log_volume": 8.13, "hydrostatic_bulk_modulus_GPa": 180}, "structure": {"cell": {"a": 6.346, "c": 3.239}, "sites": [["V", "2a", 0, 0, 0], ["V", "4h", 0.17, 0.67, 0.5], ["Si", "4g", 0.3695, 0.8695, 0]], "relaxed_in": "r²SCAN", "starting_structure": "a calculated one from the Open Quantum Materials Database"}, "ground_state": {"method": "r²SCAN", "program": "dft", "energy_above_hull_meV_per_atom": 66, "magnetic_order": "ferromagnetic"}, "notes_on_the_results": {"notes": ["With 2% less and more volume (steps of 0.02 in ln V), and the shape and atoms relaxed, in the same magnetic order, the pressure changes by +3.78 and −3.41 GPa, which is a bulk modulus of 180 GPa. Each 1% of volume changes a by 0.31% and c by 0.39%.", "The integral of the spin density's size, which is 0.33 μB per atom, changes by −15.45% when squeezed and by +17.08% when stretched, so d ln m/d ln V is 8.13. The net moment changes by −0.026 and +0.018 μB per formula unit."]}, "run_times": {"this_property": ["r²SCAN relaxation in a fixed cell, 5 runs (10 atoms, 640 k-points, spin-polarised): from 14 s (2 steps) to 22 s (3 steps) on 16 vCPUs (AMD EPYC), summing to 88 s."]}}